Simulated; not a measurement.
{"formula": "SrMnFeAs2", "space_group": "I-4m2", "property": "altermagnetism and spin splitting", "method": {"name": "r²SCAN", "program": "dft", "known_error": "Its classing of a given order agreed with a second analysis for all 137 antiferromagnets in our tests, so it is as sure as the calculated order and structure."}, "notes": ["The remaining notes are on the crystal's structure and ground state.", "r²SCAN puts the magnetic metals Cr, Fe and Co too low in energy beside many of their compounds, so one that has been made can seem unstable, most of all where that element is among its competing phases.", "r²SCAN can give a metal moments that are too large, or that the real one lacks, and can choose the wrong order."], "caution": "The crystal's structure or ground state is in some doubt; see the notes after the results.", "values": {"is_altermagnet": false, "largest_spin_moment_within_a_sphere_μB": 3.59}, "structure": {"cell": {"a": 3.996, "c": 13.025}, "sites": [["Sr", "2a", 0, 0, 0], ["Mn", "2c", 0, 0.5, 0.25], ["Fe", "2d", 0, 0.5, 0.75], ["As", "4e", 0, 0, 0.3637]], "relaxed_in": "r²SCAN", "starting_structure": "a calculated one from the Alexandria database"}, "ground_state": {"method": "r²SCAN", "program": "dft", "energy_above_hull_meV_per_atom": 39, "magnetic_order": "antiferromagnetic"}, "notes_on_the_results": {"notes": ["In the calculated order, spins are opposed in 3/4 of the Fe–Mn pairs at 2.83 Å and in half of the Fe–Fe pairs at 4.00 Å. The real crystal's pattern can be another.", "It isn't an altermagnet, since a translation takes one spin's atoms to the other's, which makes the two spins' bands the same at every k-point. None of the orders that were searched is one.", "The remaining notes are on the crystal's structure and ground state.", "In its magnetic order, a distortion strains the crystal by up to 1.5% and shifts atoms by up to 0.08 Å, which is averaged out in the structure that is given.", "The ground state's bands, in r²SCAN, touch or overlap only slightly, and that functional can close a real gap."]}}